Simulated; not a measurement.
{"material": "amorphous SiO₂/largely crystalline HfO₂ with an oxide layer of P", "family": "dipole layers between amorphous silica and largely crystalline hafnia", "design": {"dopant": "P", "codopant": null, "share": 50}, "added_cations_1e14_per_cm2": {"P": 7.26}, "method": "Learned potentials made this structure. NEP89 quenched the two films, and PET-MAD relaxed them, and then, with every mass set to 25 u, melted the middle of the stack at 5000 K, held it at 3200 K for 4.5 ps, cooled it to 1400 K in 9 ps and then to 100 K, and relaxed it. r²SCAN at 500 eV (PAW, Γ point, dipole correction) then relaxed it for up to 12 steps, towards 0.12 eV/Å. Atoms tagged 0 stayed where the potentials put them, and those tagged 2 moved as one body. The undoped stacks' and crystalline oxides' values were calculated beforehand in the DFT code, with the same PAW files. A threshold shift is the vacuum step of a blank, which is the same stack with a layer of HfO₂, less this stack's. In trials with P alone, no chain of bonds joined the silica to the hafnia in 3 of 16 cells. The shift of such a cell is that of two separate faces with the oxide between them, and not of a bonded gate stack.", "check_against_measurements": "This method missed its check: for six elements, differences between mean shifts were 0.32 V off, where 0.25 was allowed and predicting no change gives 0.44. That supports a large change's direction, and not its size. The other quantities are unchecked. No measured shift was compared for P.", "limits": "There is no silicon channel, gate metal or fixed charge, and the layer was put at the interface by hand. The potentials have no explicit long-range electrostatics. PET-MAD's energies favour large dipoles more than r²SCAN's do, so it probably exaggerates differences between layers. The slab's free faces can set its gap. The melt's height is fixed by an assumed volume for each oxide, which the added thickness mostly repeats.", "note": "This is one small glass. Its step scatters from glass to glass by 0.6 to 1.2 V, depending on the layer, so only the mean of many is a prediction. A state's shares are as the DFT code divides it among the atoms, and another division would give other shares.", "zero_of_the_shifts": "The blank only adds HfO₂ to HfO₂, which should shift nothing, yet its vacuum step lies 0.26 ± 0.05 V from that of the stack with no layer, for an unknown cause. So the zero of these shifts is unsure by about that much, and those from the blank were mostly more negative than the measured ones.", "threshold_shift_of_all_cells_V": {"mean": -0.386, "standard_error": 0.126, "cells": 123, "mean_from_the_stack_with_no_layer": -0.117}, "r2SCAN": {"vacuum_step_hafnia_less_silica_eV": 1.682, "slab_gap_eV": 3.567, "highest_filled_state_shares": {"Si": 0.0, "O": 0.95, "Hf": 0.05, "P": 0.0}, "lowest_empty_state_shares": {"Si": 0.27, "O": 0.71, "Hf": 0.01, "P": 0.0}, "threshold_shift_V": -2.078, "largest_force_left_eV_per_angstrom": 0.105, "dopants": {"P": {"effective_coordination_number": 3.94, "oxygen_bond_angstrom": 1.534, "share_of_its_oxygens_on_Si": 0.1, "share_of_its_oxygens_on_Hf": 0.83}}, "Si_O_Si_bridges": 46, "oxygens_on_one_Si": 4, "O_O_bonds": 0}, "structure_from_the_learned_potentials": {"cell_angstrom": [10.5, 10.5, 31.0], "elements": "Si O O Si Si Si Si O O Si Si O Si O O O O O O Si O O Si O O O O Si O Si O Si O O O O O O Si O O O Si O Si O Si Si O Si O Si Si O O Si O O O O O O O Si O Si O O O O O O O O O O Hf O O O O O O Hf Hf O Hf Hf Hf Hf O Hf O O Hf Hf Hf O O O O O O Hf Hf O O O O O O O Hf O O Hf O O O O O Hf O Hf O O O O O O O Hf O Hf O Hf Hf O O O Hf O Hf Hf O O P O O O P O O O O P O O O P O O O O O P P O O P P O", "tags": "1110011111001010100011011001101010001010101110000111001010011011011101011112112112111111121112112111212211211121221112212111221212211211211122111111111111111111111111111111", "positions_angstrom": [[0.959, 10.304, 13.104], [4.152, 4.243, 10.738], [3.299, 7.964, 11.333], [3.596, 3.694, 6.496], [5.059, 10.08, 8.316], [7.327, 4.698, 12.012], [1.875, 5.605, 13.731], [10.236, 9.857, 12.182], [9.836, 2.366, 13.533], [1.857, 7.231, 11.253], [6.963, 6.134, 8.083], [6.933, 4.547, 8.374], [9.986, 9.189, 10.723], [4.485, 0.013, 5.106], [5.895, 4.286, 12.682], [4.47, 0.942, 7.62], [1.814, 0.957, 12.351], [0.477, 1.61, 7.763], [4.698, 9.013, 7.168], [1.615, 8.083, 6.955], [3.332, 5.055, 13.189], [10.12, 5.716, 9.25], [4.222, 6.594, 6.449], [0.05, 3.985, 11.288], [7.676, 3.753, 10.722], [10.227, 4.294, 7.105], [6.672, 10.283, 8.482], [4.448, 9.09, 11.141], [3.853, 2.524, 12.786], [5.058, 1.201, 6.103], [8.595, 4.5, 13.012], [3.952, 9.093, 5.704], [9.992, 10.35, 9.594], [4.401, 7.62, 5.168], [2.312, 8.982, 5.746], [0.42, 6.954, 6.882], [1.35, 6.747, 12.706], [8.428, 6.353, 7.381], [4.216, 3.113, 9.544], [5.656, 6.439, 7.191], [0.752, 8.185, 10.543], [4.059, 3.789, 8.044], [3.307, 1.317, 11.782], [3.311, 1.896, 10.25], [7.136, 3.231, 9.272], [4.502, 2.638, 5.652], [7.608, 0.792, 7.584], [0.862, 3.185, 7.58], [8.03, 2.126, 8.455], [7.166, 7.616, 10.825], [1.906, 9.102, 13.65], [0.722, 4.82, 10.048], [9.959, 5.845, 7.621], [2.048, 3.235, 6.48], [8.555, 8.445, 10.813], [10.395, 0.1, 8.017], [6.813, 7.132, 9.337], [1.39, 3.783, 9.007], [3.802, 5.15, 5.848], [4.322, 9.606, 9.627], [4.178, 10.461, 11.983], [8.996, 0.065, 7.154], [0.801, 4.382, 13.708], [4.314, 4.079, 12.354], [0.916, 9.347, 7.756], [10.068, 3.87, 12.843], [5.721, 2.504, 9.568], [5.93, 8.502, 11.422], [6.688, 1.162, 6.268], [1.914, 5.837, 10.435], [2.917, 7.122, 7.364], [7.287, 6.28, 11.72], [2.084, 8.028, 18.712], [1.544, 3.618, 21.234], [9.153, 7.68, 22.047], [6.799, 0.34, 25.894], [5.887, 7.858, 15.582], [4.0, 1.629, 21.819], [8.729, 6.117, 24.254], [1.066, 2.413, 18.974], [9.649, 2.454, 20.91], [9.993, 4.077, 23.513], [8.611, 4.258, 19.125], [10.492, 4.137, 19.701], [4.005, 9.002, 18.771], [9.879, 5.777, 16.573], [2.702, 1.75, 20.203], [5.094, 7.099, 21.353], [0.317, 2.415, 22.634], [5.327, 5.917, 24.764], [1.358, 5.283, 18.656], [5.644, 2.428, 22.921], [7.653, 8.807, 19.866], [3.64, 9.508, 24.722], [8.462, 7.044, 19.994], [10.331, 6.026, 22.944], [7.666, 7.695, 23.548], [1.99, 1.647, 16.349], [5.806, 0.1, 18.873], [3.512, 10.472, 14.838], [6.712, 4.918, 25.738], [3.69, 3.273, 19.385], [0.432, 7.618, 24.018], [5.559, 9.959, 24.704], [6.685, 4.092, 19.534], [3.335, 5.863, 17.18], [7.473, 2.783, 23.805], [3.866, 5.306, 21.215], [6.178, 6.192, 22.992], [6.76, 6.005, 20.284], [2.051, 2.58, 23.639], [3.64, 7.724, 22.487], [2.804, 0.652, 23.467], [6.125, 7.988, 24.874], [8.116, 6.942, 17.945], [3.33, 5.198, 19.257], [6.506, 8.45, 22.127], [6.445, 0.372, 23.087], [4.685, 4.204, 23.741], [9.401, 10.457, 21.137], [3.573, 6.648, 25.266], [2.958, 4.262, 22.674], [5.292, 4.827, 18.018], [1.207, 6.782, 16.964], [8.608, 9.374, 24.165], [9.952, 0.908, 23.609], [4.096, 8.091, 14.476], [8.964, 2.504, 25.844], [5.144, 8.58, 17.154], [1.9, 5.743, 23.232], [4.52, 1.394, 24.291], [0.653, 1.005, 17.735], [10.069, 8.109, 16.602], [8.242, 1.033, 24.725], [2.255, 8.666, 16.141], [10.283, 9.417, 22.813], [8.366, 4.16, 24.939], [9.952, 5.539, 21.011], [4.722, 9.223, 20.603], [2.843, 0.232, 18.927], [2.523, 7.776, 24.022], [1.518, 9.707, 23.77], [6.544, 10.017, 20.897], [3.706, 1.86, 15.535], [1.818, 6.162, 15.202], [5.822, 1.589, 14.71], [2.958, 9.044, 14.854], [4.139, 3.812, 15.941], [0.416, 9.814, 18.783], [5.43, 5.892, 15.716], [8.947, 7.026, 16.661], [1.514, 0.916, 21.745], [6.585, 2.454, 18.191], [9.802, 1.838, 16.156], [9.272, 1.172, 18.806], [0.828, 8.548, 19.524], [7.024, 0.523, 16.675], [10.333, 7.443, 19.174], [7.894, 7.273, 15.552], [6.019, 1.14, 17.8], [0.2, 0.304, 14.476], [6.11, 3.39, 21.228], [8.225, 0.825, 14.479], [4.3, 7.043, 19.438], [7.481, 1.323, 20.531], [8.98, 1.164, 20.294], [9.658, 1.417, 14.737], [1.035, 8.687, 21.013], [4.664, 1.251, 17.116], [4.571, 5.087, 16.67], [6.789, 0.528, 15.106], [6.497, 9.626, 14.662]]}, "structure_after_r2SCAN": {"cell_angstrom": [10.5, 10.5, 31.0], "elements": "Si O O Si Si Si Si O O Si Si O Si O O O O O O Si O O Si O O O O Si O Si O Si O O O O O O Si O O O Si O Si O Si Si O Si O Si Si O O Si O O O O O O O Si O Si O O O O O O O O O O Hf O O O O O O Hf Hf O Hf Hf Hf Hf O Hf O O Hf Hf Hf O O O O O O Hf Hf O O O O O O O Hf O O Hf O O O O O Hf O Hf O O O O O O O Hf O Hf O Hf Hf O O O Hf O Hf Hf O O P O O O P O O O O P O O O P O O O O O P P O O P P O", "tags": "1110011111001010100011011001101010001010101110000111001010011011011101011112112112111111121112112111212211211121221112212111221212211211211122111111111111111111111111111111", "positions_angstrom": [[1.187, 10.367, 13.097], [4.238, 4.356, 10.666], [3.509, 8.018, 11.345], [3.596, 3.694, 6.496], [5.059, 10.08, 8.316], [7.453, 4.751, 12.002], [2.0, 5.943, 13.677], [10.485, 9.816, 12.188], [10.434, 2.576, 13.402], [2.046, 7.362, 11.109], [6.963, 6.134, 8.083], [6.933, 4.547, 8.374], [10.165, 9.233, 10.711], [4.485, 0.013, 5.106], [5.97, 4.453, 12.613], [4.47, 0.942, 7.62], [1.976, 1.007, 12.261], [0.477, 1.61, 7.763], [4.698, 9.013, 7.168], [1.615, 8.083, 6.955], [3.365, 5.209, 13.064], [10.19, 5.776, 9.233], [4.222, 6.594, 6.449], [0.282, 4.262, 11.344], [7.765, 3.791, 10.705], [10.227, 4.294, 7.105], [6.672, 10.283, 8.482], [4.63, 9.174, 11.159], [3.971, 2.681, 12.751], [5.058, 1.201, 6.103], [8.698, 4.47, 13.009], [3.952, 9.093, 5.704], [10.044, 10.417, 9.604], [4.401, 7.62, 5.168], [2.312, 8.982, 5.746], [0.42, 6.954, 6.882], [1.44, 6.953, 12.533], [8.428, 6.353, 7.381], [4.276, 3.167, 9.543], [5.656, 6.439, 7.191], [0.978, 8.333, 10.364], [4.059, 3.789, 8.044], [3.463, 1.407, 11.781], [3.381, 1.981, 10.25], [7.179, 3.249, 9.289], [4.502, 2.638, 5.652], [7.608, 0.792, 7.584], [0.862, 3.185, 7.58], [8.03, 2.126, 8.455], [7.336, 7.66, 10.793], [2.266, 9.294, 13.65], [0.865, 4.949, 10.001], [9.959, 5.845, 7.621], [2.048, 3.235, 6.48], [8.751, 8.444, 10.753], [10.395, 0.1, 8.017], [6.878, 7.146, 9.331], [1.39, 3.783, 9.007], [3.802, 5.15, 5.848], [4.356, 9.621, 9.634], [4.407, 10.592, 11.932], [8.996, 0.065, 7.154], [0.8, 4.862, 13.843], [4.394, 4.248, 12.284], [0.916, 9.347, 7.756], [10.272, 4.126, 12.877], [5.767, 2.53, 9.584], [6.131, 8.6, 11.37], [6.688, 1.162, 6.268], [2.083, 5.984, 10.248], [2.917, 7.122, 7.364], [7.506, 6.334, 11.689], [2.582, 8.629, 18.614], [2.048, 4.272, 21.023], [9.613, 8.347, 21.822], [7.284, 1.036, 25.677], [6.404, 8.363, 15.446], [4.515, 2.252, 21.59], [9.214, 6.813, 24.036], [1.572, 3.079, 18.766], [10.132, 3.126, 20.706], [10.478, 4.772, 23.295], [9.104, 4.873, 18.896], [10.976, 4.793, 19.5], [4.48, 9.632, 18.557], [10.336, 6.345, 16.497], [3.189, 2.422, 20.014], [5.586, 7.769, 21.145], [0.793, 3.114, 22.44], [5.812, 6.613, 24.546], [1.887, 5.908, 18.462], [6.129, 3.138, 22.727], [8.106, 9.488, 19.675], [4.124, 10.204, 24.504], [8.914, 7.731, 19.791], [10.808, 6.718, 22.734], [8.15, 8.391, 23.33], [2.397, 2.205, 16.089], [6.232, 0.762, 18.665], [3.834, 10.932, 14.641], [7.196, 5.614, 25.52], [4.209, 3.919, 19.19], [0.916, 8.314, 23.8], [6.044, 10.655, 24.486], [7.185, 4.711, 19.309], [3.823, 6.428, 16.922], [7.958, 3.479, 23.587], [4.348, 5.988, 20.994], [6.667, 6.88, 22.761], [7.259, 6.635, 20.041], [2.536, 3.276, 23.421], [4.12, 8.396, 22.259], [3.288, 1.348, 23.249], [6.61, 8.683, 24.656], [8.56, 7.661, 17.714], [3.868, 5.84, 19.041], [6.963, 9.158, 21.926], [6.929, 1.068, 22.869], [5.17, 4.9, 23.523], [9.847, 11.138, 20.956], [4.057, 7.344, 25.048], [3.434, 4.964, 22.47], [5.776, 5.416, 17.778], [1.682, 7.337, 16.851], [9.092, 10.07, 23.948], [10.436, 1.604, 23.392], [4.591, 8.573, 14.329], [9.449, 3.2, 25.626], [5.655, 9.177, 16.949], [2.385, 6.439, 23.014], [5.004, 2.09, 24.073], [1.195, 1.589, 17.625], [10.578, 8.672, 16.346], [8.726, 1.729, 24.507], [2.828, 9.12, 16.102], [10.765, 10.111, 22.618], [8.85, 4.856, 24.721], [10.436, 6.181, 20.804], [5.176, 9.886, 20.373], [3.229, 0.898, 18.687], [3.007, 8.472, 23.804], [2.003, 10.403, 23.552], [6.993, 10.716, 20.699], [4.094, 2.383, 15.274], [2.196, 6.678, 15.039], [6.18, 2.032, 14.426], [3.426, 9.466, 14.752], [4.591, 4.331, 15.72], [0.849, 10.372, 18.59], [5.925, 6.391, 15.463], [9.439, 7.618, 16.461], [1.988, 1.599, 21.532], [7.039, 3.077, 17.897], [10.225, 2.209, 16.013], [9.803, 1.816, 18.616], [1.294, 9.14, 19.356], [7.411, 1.075, 16.442], [10.822, 8.019, 18.968], [8.42, 7.784, 15.304], [6.438, 1.767, 17.558], [0.436, 0.45, 14.426], [6.6, 4.062, 21.013], [8.582, 1.382, 14.27], [4.848, 7.692, 19.178], [7.958, 2.012, 20.263], [9.463, 1.835, 20.089], [10.07, 1.712, 14.632], [1.467, 9.312, 20.844], [5.083, 1.833, 16.863], [5.04, 5.617, 16.427], [7.164, 1.017, 14.888], [6.948, 10.1, 14.445]]}, "run_times": ["melt and quench of 2 cells with the learned potential PET-MAD, 64 runs (172 atoms): 2,562 to 6,478 s each on 4 vCPUs (AMD EPYC, Intel Xeon).", "r²SCAN relaxation, 127 runs (172 atoms): 106 to 929 s each on 16 vCPUs (AMD EPYC, Intel Xeon).", "HSE06 single point, 4 runs (172 atoms): 365 to 768 s each on 16 vCPUs (AMD EPYC, Intel Xeon)."]}